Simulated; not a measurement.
{"formula": "BiTaO4", "space_group": "Pnc2", "property": "dielectric response", "method": {"name": "r²SCAN perturbation theory, at 0 K", "program": "dft", "known_error": "In our tests of r²SCAN on salts of Pb or Bi, without spin–orbit coupling, the static permittivity was typically 17% from the measured one and up to 68% (12 crystals), and no electronic permittivity under 10 was compared with a measurement."}, "notes": ["r²SCAN can greatly overstate the polar distortion of a salt of Pb or Bi, and the frequencies and the static permittivity may then be well off.", "The indices and the reflectance, at normal incidence, hold well below the gap and above the vibrations, and the polarisability is by Clausius and Mossotti's relation. A single permittivity is a mean over directions, and the single index and the reflectance follow from the mean electronic permittivity. The principal indices are listed lowest first, and the birefringence is their spread.", "Tensors have x along a and y in the plane of a and b, and a Born tensor is that of the atom at its site's listed position, with a row for each direction of the field. An element's sites are numbered in the structure's order.", "The listed frequencies are harmonic, at Γ and transverse, with each degenerate set given once. Stability away from Γ wasn't calculated.", "The static permittivity is for a cell that keeps its shape, so it leaves out any part from a piezoelectric strain.", "The remaining notes are on the crystal's structure and ground state.", "With spin–orbit coupling a gap in r²SCAN is usually too narrow, so it needn't be nearer the real one than the gap without."], "caution": "Some of these results are doubtful; see the notes after them.", "structure": {"cell": {"a": 5.431, "b": 5.301, "c": 5.718}, "sites": [["Bi", "2a", 0, 0, 0], ["Ta", "2b", 0.5, 0, 0.3983], ["O", "4c", 0.2023, 0.1644, 0.3031], ["O", "4c", 0.3573, 0.742, 0.1037]], "relaxed_in": "r²SCAN", "starting_structure": "a calculated one from the Alexandria database"}, "values": {"static_permittivity": 44.5, "electronic_permittivity": 5.48, "ionic_permittivity": 39.1, "refractive_index": 2.34, "principal_refractive_indices": [2.202, 2.35, 2.464], "birefringence": 0.262, "reflectance_below_the_gap": 0.161, "electronic_polarisability_Å3_per_formula_unit": 11.8, "static_permittivity_tensor": [[69.6, 0, 0], [0, 47.1, 0], [0, 0, 17.0]], "electronic_permittivity_tensor": [[6.07, 0, 0], [0, 5.52, 0], [0, 0, 4.85]], "born_charges_e": [{"site": "Bi", "mean": 5.01, "tensor": [[5.5, 0.94, 0], [0.42, 5.04, 0], [0, 0, 4.49]]}, {"site": "Ta", "mean": 6.57, "tensor": [[7.32, 0.3, 0], [0.56, 6.8, 0], [0, 0, 5.59]]}, {"site": "O1", "mean": -2.91, "tensor": [[-3.78, 1.21, -1.05], [1.08, -2.53, -0.72], [-0.57, -0.7, -2.42]]}, {"site": "O2", "mean": -2.88, "tensor": [[-2.63, 1.29, 0.3], [1.32, -3.39, -1.38], [0.44, -1.4, -2.62]]}], "infrared_active_frequencies_cm-1": [61, 63, 74, 101, 119, 123, 132, 159, 161, 184, 227, 254, 276, 291, 318, 372, 391, 404, 424, 483, 545, 581, 591, 615, 757], "permittivity_that_each_adds": [3.45, 9.38, 2.25, 0.03, 2.26, 7.25, 0.02, 1.02, 1.74, 1.24, 0.3, 0.26, 1.0, 3.8, 0.53, 1.35, 0.04, 0.06, 0.17, 1.62, 0.77, 0.38, 0.0, 0.14, 0.0], "other_optical_frequencies_cm-1": [125, 165, 290, 329, 410, 523, 614, 819], "highest_polar_longitudinal_frequency_cm-1": 759}, "measured": ["Measured on BiTaO4 (phase not stated): static permittivity 43.5 (ceramic, microwave frequency)."], "ground_state": {"method": "r²SCAN", "program": "dft", "energy_above_hull_meV_per_atom": 61, "magnetic_order": "none"}, "notes_on_the_results": {"notes": ["The k-mesh may be coarse for the vibrations. It wasn't refined further, since a small error in their forces would change the static permittivity by under 4%.", "Of the 39.1 that the ions add to the mean permittivity, 9.38 comes from the vibration at 63 cm⁻¹ (kinetic energy 69% Bi, 20% Ta and 12% O), 7.25 from that at 123 cm⁻¹ (68% O and 22% Bi) and 3.80 from that at 291 cm⁻¹ (85% O and 15% Ta). The lowest vibration that adds 0.1 or more is at 61 cm⁻¹ (93% Bi), and adds 3.45. The polar vibrations' mean frequency, weighted by what each adds and taken over inverse squares, is 92 cm⁻¹.", "The lowest optical vibration's kinetic energy is 93% Bi, and the highest one's 99% O.", "The remaining notes are on the crystal's structure and ground state.", "The crystal lies 61 meV per atom above another structure of this formula, a measured one (COD 1532721) in space group Pnna.", "Without spin–orbit coupling, a wide gap in r²SCAN of an oxide of Bi is typically within about 10% of the measured edge of absorption."]}, "run_times": {"this_property": ["r²SCAN DFPT Γ-point phonons, permittivity and Born charges with their ground state (12 atoms, 54 k-points, further k-points of its own for the field's response): 21 s on 16 vCPUs (AMD EPYC)."]}}